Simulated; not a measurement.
{"formula": "La5V3O7S6", "space_group": "Pmmn", "property": "a calculation that gave no result", "of": {"calculation": "small strains"}, "method": {"name": "small strains, for the crystal as relaxed in r²SCAN", "program": "The DFT code for the ground state"}, "notes": ["The remaining notes are on the crystal's structure and ground state.", "Without a U, r²SCAN can turn an insulating oxide or halide with moments into a metal.", "r²SCAN can give a metal moments that are too large, or that the real one lacks, and can choose the wrong order."], "caution": "The crystal's structure or ground state is in some doubt; see the notes after the results.", "structure": {"origin_choice": 2, "cell": {"a": 3.808, "b": 17.972, "c": 10.257}, "sites": [["La", "2a", 0.25, 0.25, 0.2316], ["La", "4e", 0.25, 0.0866, 0.5865], ["La", "4e", 0.25, 0.6344, 0.0287], ["V", "2b", 0.25, 0.75, 0.3127], ["V", "4e", 0.25, 0.0565, 0.2488], ["O", "2b", 0.25, 0.75, 0.902], ["O", "4e", 0.25, 0.1269, 0.1114], ["O", "4e", 0.25, 0.5028, 0.3957], ["O", "4e", 0.25, 0.6506, 0.2892], ["S", "2a", 0.25, 0.25, 0.5403], ["S", "2a", 0.25, 0.25, 0.8581], ["S", "4e", 0.25, 0.013, 0.8505], ["S", "4e", 0.25, 0.6299, 0.6464]], "relaxed_in": "r²SCAN", "starting_structure": "a calculated one from the Open Quantum Materials Database"}, "ground_state": {"method": "r²SCAN", "program": "dft", "energy_above_hull_meV_per_atom": 0, "magnetic_order": "ferromagnetic", "kind_of_order_is_decided_in_this_method": false}, "notes_on_the_results": {"notes": ["A strained cell's electrons did not reach self-consistency.", "The remaining notes are on the crystal's structure and ground state.", "The magnetic order is undecided, since the lowest states are too close to rank with confidence.", "The ground state's Fermi level lies about 0.2 eV above a gap of about 0.8 eV, with 2 electrons between them for every 42 atoms."]}, "run_times": {"this_calculation": ["r²SCAN relaxation in a fixed cell for the elastic constants, with its SCF unconverged, 4 runs (42 atoms, 210 k-points, spin-polarised, 1 step): 44 to 71 min each on 16 vCPUs (AMD EPYC), summing to 3.8 h."]}}